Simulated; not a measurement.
{"formula": "Zr5Ga2Bi2", "space_group": "Cmce", "property": "electric field gradients and quadrupole couplings", "method": {"name": "r²SCAN", "program": "dft", "known_error": "In our tests on 74 crystals, 83 quadrupole couplings of various elements lay typically 10% from the measured ones, and within 25% four times in five, though small ones can be far off."}, "notes": ["The gradients are for atoms at rest. Vzz is the tensor's principal value of largest size. A coupling is the size of eQVzz/h, for the isotope's tabulated quadrupole moment Q (Stone, IAEA, INDC(NDS)-0833, 2021, and for Bi arXiv:2503.19488). A site's number counts its element's sites in the structure's order. The gradients are calculated with harder PAW data than usual, which can change the gradients at elements other than Bi by about a tenth.", "Spin–orbit coupling is left out, which can move the gradients at and beside Bi. In our tests it moved some heavy elements' by next to nothing, and Bi's in Bi₂Se₃ by over half."], "caution": "Some of these results are doubtful; see the notes after them.", "structure": {"cell": {"a": 14.579, "b": 7.473, "c": 7.404}, "sites": [["Zr", "4a", 0, 0, 0], ["Zr", "16g", 0.1223, 0.1666, 0.3296], ["Ga", "8f", 0, 0.128, 0.6268], ["Bi", "8d", 0.2091, 0, 0]], "relaxed_in": "r²SCAN", "starting_structure": "a calculated one from the Alexandria database"}, "values": {"sites": {"Zr1": {"Vzz_1e21_V_per_m2": 9.24, "asymmetry": 0.27, "isotope": "91Zr", "quadrupole_coupling_size_MHz": 39.3, "highest_NQR_line_MHz": 11.6}, "Zr2": {"Vzz_1e21_V_per_m2": -1.58, "asymmetry": 0.68, "isotope": "91Zr", "quadrupole_coupling_size_MHz": 6.73, "highest_NQR_line_MHz": 1.88}, "Ga": {"Vzz_1e21_V_per_m2": 3.75, "asymmetry": 0.19, "isotope": "69Ga", "quadrupole_coupling_size_MHz": 15.5, "highest_NQR_line_MHz": 7.8}, "Bi": {"Vzz_1e21_V_per_m2": 17.1, "asymmetry": 0.51, "Vzz_axis": "at 75° to its shortest bond (to Zr)", "isotope": "209Bi", "quadrupole_coupling_size_MHz": 174, "highest_NQR_line_MHz": 28.4}}}, "ground_state": {"method": "r²SCAN", "program": "dft", "energy_above_hull_meV_per_atom": 2, "magnetic_order": "none"}, "notes_on_the_results": {"notes": ["By Löwdin's projections, Bi's p orbital along the axis of Vzz holds 1.21 electrons, and the two across it 1.25 each on average. These counts move charge from anions to cations, so they compare only between sites with like neighbours, and to about 0.03 electron. In our tests an imbalance of under 0.2 electron followed the gradient poorly.", "At Zr1, Zr2 and Ga, a coarser mesh of k-points may change the gradient by up to a quarter, or by 0.04 × 10²¹ V/m² where it is small."]}, "run_times": {"this_property": ["r²SCAN single point with electric field gradients, 2 runs (18 atoms, 800 eV cutoff): 67 s (432 k-points) and 75 s (256 k-points) on 16 vCPUs (AMD EPYC).", "r²SCAN single point (18 atoms, 256 k-points): 32 s on 16 vCPUs (AMD EPYC).", "Together these used 46 vCPU-minutes."]}}